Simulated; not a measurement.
{"series": "Fluorite oxides with 2 La on cation sites, 2 Y on cation sites and 2 anion vacancies, in a cell of 32 formula units, stress-free", "what_changes": "the host", "about": "These values are gathered from the members' own records, and the series may have further members that aren't given here. A pair of members is compared in the methods that have both. The methods disagree on it if two put it in opposite orders, each by more than any stated margin, and it's otherwise too close to tell if one is within that margin. Signs are counted likewise. A percentage is null where the mean size is within the margin. Agreement between methods doesn't show that they're right.", "quantities": [{"quantity": "the monoclinic (P2₁/c) phase's energy over the polar phase's, in meV per formula unit"}, {"quantity": "the tetragonal (P4₂/nmc) phase's energy over the polar phase's, in meV per formula unit"}, {"quantity": "the polar phase's gap, in eV", "methods_and_checks": ["DFT, from structures that the learned potential PET-MAD proposed. Each semilocal functional has its own relaxations, and any other method is a single point on those of r²SCAN+rVV10. The gap counts a defect's level. The nearest checks against measurements follow. The HSE06 gap, against a film of Hf0.5Zr0.5O2: 6% too high on 1 value (mark 10%). This met our marks."], "members": [{"member": "Hf0.5Zr0.5O2", "r²SCAN+rVV10": 4.23, "r²SCAN": 4.27, "PBEsol": 3.78, "LDA": 3.76, "HSE06": 5.36}, {"member": "HfO2", "r²SCAN+rVV10": 4.31, "r²SCAN": 4.34, "PBEsol": 3.8, "LDA": 3.78, "HSE06": 5.42}, {"member": "ZrO2", "note": "The polar phase isn't kept in LDA. Its own record lists a doubt. The cell that is listed as the polar phase is strongly distorted, and lies 29% of the way to the tetragonal phase.", "r²SCAN+rVV10": 4.09, "r²SCAN": 4.1, "PBEsol": 3.62, "HSE06": 5.18}], "agreement": {"margin": 0.03, "all methods": {"on_each_member's_sign": {"agree": 3, "disagree": 0}, "on_each_pair's_order": {"agree": 2, "disagree": 0, "too_close_to_tell": 1}}, "r²SCAN against r²SCAN+rVV10": {"on_each_member's_sign": {"agree": 3, "disagree": 0}, "on_each_pair's_order": {"agree": 3, "disagree": 0}, "mean_difference": 0.0267, "mean_absolute_difference_as_percent_of_the_mean_size": 0.6, "mean_absolute_difference_in_changes_between_members_as_percent_of_their_mean_size": 13.6}, "PBEsol against r²SCAN+rVV10": {"on_each_member's_sign": {"agree": 3, "disagree": 0}, "on_each_pair's_order": {"agree": 2, "disagree": 0, "too_close_to_tell": 1}, "mean_difference": -0.477, "mean_absolute_difference_as_percent_of_the_mean_size": 11.3, "mean_absolute_difference_in_changes_between_members_as_percent_of_their_mean_size": 27.3}, "HSE06 against r²SCAN+rVV10": {"on_each_member's_sign": {"agree": 3, "disagree": 0}, "on_each_pair's_order": {"agree": 3, "disagree": 0}, "mean_difference": 1.11, "mean_absolute_difference_as_percent_of_the_mean_size": 26.4, "mean_absolute_difference_in_changes_between_members_as_percent_of_their_mean_size": 18.2}, "LDA against r²SCAN+rVV10": {"on_each_member's_sign": {"agree": 2, "disagree": 0}, "on_each_pair's_order": {"agree": 0, "disagree": 0, "too_close_to_tell": 1}, "mean_difference": -0.5, "mean_absolute_difference_in_changes_between_members_as_percent_of_their_mean_size": 75.0}}}, {"quantity": "the barrier to uniform reversal across the cation planes, in meV per formula unit"}, {"quantity": "the barrier on the lowest free path found, in meV per formula unit"}, {"quantity": "the polarisation that reverses across the cation planes, in μC/cm²", "methods_and_checks": ["DFT, from structures that the learned potential PET-MAD proposed. Each semilocal functional has its own relaxations, and any other method is a single point on those of r²SCAN+rVV10. The nearest checks against measurements follow, for r²SCAN+rVV10. The polarisation by the tetragonal route, against spontaneous ones inferred from Y-doped HfO2 films: 12% off on 3 values (mark 20%). This met our marks. That polarisation, against √3 times the remanent one of (111) HfO2 films with Ce, Y or Zr: 2.1 times as large on 5 values (mark 20%); the changes are 46% off; 2 of 2 go the right way. This missed our marks. A remanent value counts only the part of a film that is polar and switches."], "members": [{"member": "Hf0.5Zr0.5O2", "note": "Its own record lists a doubt. In LDA, the reversed state of the route across the cation planes relaxed to a structure nearer to the tetragonal phase.", "r²SCAN+rVV10": 70.2, "r²SCAN": 70.6, "PBEsol": 70.5}, {"member": "HfO2", "r²SCAN+rVV10": 71.0, "r²SCAN": 71.3, "PBEsol": 71.0, "LDA": 71.9}, {"member": "ZrO2", "note": "No value, as the reversed state relaxed to a structure nearer to the tetragonal phase."}], "agreement": {"margin": 0.3, "all methods": {"on_each_member's_sign": {"agree": 2, "disagree": 0}, "on_each_pair's_order": {"agree": 1, "disagree": 0}}, "r²SCAN against r²SCAN+rVV10": {"on_each_member's_sign": {"agree": 2, "disagree": 0}, "on_each_pair's_order": {"agree": 1, "disagree": 0}, "mean_difference": 0.35, "mean_absolute_difference_as_percent_of_the_mean_size": 0.5, "mean_absolute_difference_in_changes_between_members_as_percent_of_their_mean_size": 12.5}, "PBEsol against r²SCAN+rVV10": {"on_each_member's_sign": {"agree": 2, "disagree": 0}, "on_each_pair's_order": {"agree": 1, "disagree": 0}, "mean_difference": 0.15, "mean_absolute_difference_as_percent_of_the_mean_size": 0.2, "mean_absolute_difference_in_changes_between_members_as_percent_of_their_mean_size": 37.5}}}]}